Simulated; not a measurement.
{"formula": "Li3SbSe4", "space_group": "I-42m", "property": "relaxed structure and formation energy", "method": {"name": "r²SCAN+rVV10", "program": "dft"}, "notes": ["A learned potential took the relaxation's first steps, and DFT finished it. No distortion of lower symmetry was looked for, except any that an order of spins or orbitals brings, so the crystal may be unstable against one.", "The values with spin–orbit coupling rest on a further run, with no atom moved. All the others leave it out.", "The hull is built from a list of measured and predicted phases of these elements, in the same method. Most of those were relaxed by a learned potential and then loosely by DFT, which in a few left the potential's cell as it was.", "A label such as Li1 counts that element's sites, in the structure's order.", "The formation energy is relative to bcc Li, rhombohedral Sb and trigonal Se.", "The gap in r²SCAN+rVV10 is typically 20 to 30% too narrow, by our tests.", "With spin–orbit coupling a gap in r²SCAN+rVV10 is usually too narrow, so it needn't be nearer the real one than the gap without."], "caution": "Some of these results are doubtful; see the notes after them.", "values": {"formation_energy_eV_per_atom": -0.878, "energy_above_hull_meV_per_atom": 14, "cohesive_energy_eV_per_atom": 3.19, "band_gap_eV": 1.83, "gap_is_direct": false, "least_direct_gap_eV": 1.9, "density_g_per_cm3": 3.83, "volume_Å3_per_atom": 24.82, "magnetic_order": "none", "formation_energy_with_spin_orbit_eV_per_atom": -0.876, "band_gap_with_spin_orbit_eV": 1.73, "least_direct_gap_with_spin_orbit_eV": 1.82, "dimensions_of_bonding": 3, "is_polar": false, "nearest_neighbours_Å": {"Sb–Se": 2.49, "Li–Se": 2.51}, "neighbours": {"Li1": "4 Se at 2.61 Å [LiSe₄ tetrahedron]", "Li2": "4 Se at 2.51 Å [LiSe₄ tetrahedron, angles 107 to 114°]", "Sb": "4 Se at 2.49 Å [SbSe₄ tetrahedron]", "Se": "1 Sb at 2.49 Å and 3 Li (2 at 2.51 and 1 at 2.61 Å)"}, "lowest_mixture_of_other_formulas": [{"formula": "LiSbSe2", "space_group": "C2/c", "share_of_atoms": 0.5, "formation_energy_eV_per_atom": -0.719, "structure_is_by_analogy": true}, {"formula": "Li2Se", "space_group": "Fm-3m", "share_of_atoms": 0.375, "formation_energy_eV_per_atom": -1.42, "structure_is_from": "the Materials Project"}, {"formula": "Se", "share_of_atoms": 0.125}], "energy_above_that_mixture_meV_per_atom": 14}, "structure": {"cell": {"a": 5.933, "c": 11.286}, "sites": [["Li", "2a", 0, 0, 0], ["Li", "4d", 0, 0.5, 0.25], ["Sb", "2b", 0, 0, 0.5], ["Se", "8i", 0.2417, 0.2417, 0.3713]], "relaxed_in": "r²SCAN+rVV10", "before_relaxation": {"source": "a calculated one, made by putting other elements into a structure from the Materials Project or the Crystallography Open Database and relaxing it with the learned potential PET-OMat", "space_group": "I-42m", "cell": {"a": 5.982, "c": 11.597}, "sites": [["Li", "2a", 0, 0, 0], ["Li", "4d", 0, 0.5, 0.25], ["Sb", "2b", 0, 0, 0.5], ["Se", "8i", 0.2419, 0.2419, 0.3723]]}}, "notes_on_the_results": {"notes": ["Through its 4 Se, each Li shares corners with 8 Li (Li–Se–Li 106 to 114°) and 4 Sb. Through its 4 Se, Sb shares corners with 12 Li.", "Another structure of this formula, one from Alexandria in space group Pmn2_1, lies 2 meV per atom below the crystal, which counts as a tie, and has nearly the same volume.", "No moments survive from a start with parallel spins.", "The band gap is indirect, from Γ to the zone-boundary point k = (0.5, 0.5, 0). The least direct gap lies at the zone-boundary point k = (0.5, 0.5, 0). Here k is in the reciprocal axes of the conventional cell."], "on_the_method": {"known_error": "On compounds with a large volume per atom in our tests, it missed measured formation enthalpies by 0.06 eV per atom and volumes by 1.7% on average. Its competing phases and elements may have used any of our builds. Put on one zero, their energies agreed within 0.13 meV per atom in nine of ten, but about one magnetic run in fifty ended in another state."}}, "run_times": {"relaxation_and_ground_state": ["The learned potential PET-MAD, first guess at the structure, which DFT may not use (8 atoms): 14 s on 4 vCPUs (AMD EPYC).", "r²SCAN+rVV10 single point, 3 runs (8 atoms): from 4 s (32 k-points) to 8 s (75 k-points, spin-polarised) on 4 vCPUs (AMD EPYC), summing to 19 s.", "r²SCAN+rVV10 relaxation (8 atoms, 75 k-points, 5 steps): 9 s on 4 vCPUs (AMD EPYC 9R45).", "r²SCAN+rVV10 single point with band energies, 2 runs (8 atoms, 75 k-points): 6 s (bands at 15 k-points) and 9 s (bands at 50 k-points) on 4 vCPUs.", "r²SCAN+rVV10+SOC single point with band energies (8 atoms, 32 k-points, bands at 7 k-points): 26 s on 4 vCPUs (Intel Xeon Platinum 8124M).", "r²SCAN+rVV10+SOC single point with band energies (8 atoms, 32 k-points, with a search for the band edges over many further k-points): 3 s on one H100 GPU.", "Together these used 5.5 vCPU-minutes and 3 s of an H100."]}}